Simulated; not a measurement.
{"formula": "CaInNbO5", "space_group": "C2/c", "property": "refractive index and optical absorption", "method": {"name": "r²SCAN by independent particles, moved to HSE06's gap, without excitons, local fields, phonons or spin–orbit coupling", "program": "dft", "known_error": "In our tests on 54 crystals with direct gaps over 1.2 eV, it missed the refractive index measured below the gap by 3% on average, while Abbe numbers were about a quarter too high, and absorption near the edge was often only half the measured."}, "notes": ["The onsets share the error of HSE06's gap. In our tests on 35 oxides of early transition metals to which it gave over 4 eV, HSE06's gap was always wider than the measured one, mostly an edge of absorption, by 1.0 eV on average.", "The remaining notes are on the crystal's structure and ground state.", "In a wide-gap oxide of Ti, V, Nb, Ta, Mo or W, the gap in r²SCAN is typically 0 to 15% below the measured edge of absorption, by our tests."], "caution": "The crystal's structure or ground state is in some doubt; see the notes after the results.", "structure": {"cell": {"a": 7.721, "b": 9.15, "c": 7.783, "beta": 118.81}, "sites": [["Ca", "4e", 0, 0.3047, 0.25], ["In", "4e", 0, 0.663, 0.25], ["Nb", "4a", 0, 0, 0], ["O", "4e", 0, 0.0415, 0.25], ["O", "8f", 0.0144, 0.2178, 0.5366], ["O", "8f", 0.2092, 0.498, 0.8632]], "relaxed_in": "r²SCAN", "starting_structure": "a guess, made by putting other elements into a known structure and scaling its cell"}, "values": {"refractive_index_at_long_wavelengths": 1.96, "electronic_permittivity": 3.86, "refractive_index_at_589_nm": 2.02, "refractive_index_at_589_nm_by_polarisation": {"nearly perpendicular to the bc plane": 2.0, "along b": 2.01, "at 3° from c": 2.04}, "birefringence_at_long_wavelengths": 0.037, "birefringence_at_589_nm": 0.043, "abbe_number": 25, "onset_of_direct_absorption_at_1_per_μm_eV": 4.71, "onset_above_band_gap_eV": 0.45, "onset_of_direct_absorption_at_10_per_μm_eV": 5.15, "direct_absorption_at_589_nm_per_μm": 0, "efficiency_of_an_ideal_solar_cell_0.5_μm_thick_by_direct_absorption_percent": 0.0}, "ground_state": {"method": "r²SCAN", "program": "dft", "energy_above_hull_meV_per_atom": 144, "magnetic_order": "none"}, "notes_on_the_results": {"notes": ["Every transition is moved up by 1.09 eV, which makes the least direct gap 4.52 eV, as in HSE06. The band gap in HSE06 is 4.27 eV, and without phonons nothing is absorbed between the two.", "The transition across r²SCAN's least direct gap, at Γ, is forbidden or nearly so: its Kane energy 2|p|²/m is under 0.01 eV. The first transition at that point whose mean Kane energy is 1 eV or more lies 0.21 eV higher.", "Some polarisation reaches 1 per μm at 4.69 eV, and at 4.79 eV all of them do, a spread of 0.10 eV. The first polarisation lies along b and the last at 15° from c, 90° apart.", "Up to 12 eV, the mean ε₂, smoothed, has peaks of 8.2 at 5.8 eV and 3.6 at 11.5 eV.", "The remaining notes are on the crystal's structure and ground state.", "The crystal's relaxation moved far from the starting structure."]}, "run_times": {"this_property": ["HSE06 single point with band energies (16 atoms, 24 k-points, bands at 5 k-points): 21 s on 16 vCPUs (AMD EPYC).", "r²SCAN single point with independent-particle optics, 2 runs (16 atoms, 84 k-points): 25 s (1 k-point for the optics, 47 empty bands) and 8.4 min (71 empty bands) on 4 vCPUs (AMD EPYC).", "Together these used 41 vCPU-minutes."]}}